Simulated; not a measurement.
{"formula": "CsSCN", "space_group": "Pnma", "property": "relaxed structure and ground state", "method": {"name": "rev-vdW-DF2", "program": "VASP 6.6.1", "in_general": "The crystal is relaxed with density functional theory in VASP, a plane-wave PAW code, using rev-vdW-DF2, a nonlocal van der Waals functional, with spin. DFT starts from a learned potential's guess (PET-MAD or PET-OMat) where that lies near the starting structure, and from the starting structure too where the guess goes far. A few collinear magnetic orders are tried wherever a moment survives, and the relaxation keeps the starting symmetry unless such an order lowers it. All this is at 0 K, for perfectly ordered crystals, without zero-point energy, spin–orbit coupling or a Hubbard U. VASP gives the energies, forces and stresses, and our own optimiser moves the atoms and the cell, with the stress corrected for the finite cutoff."}, "values": {"volume_Å3_per_atom": 25.76, "density_g_per_cm3": 3.08, "formation_energy_eV_per_atom": -0.517, "band_gap_eV": 4.22, "least_direct_gap_eV": 4.22, "magnetic_order": "none"}, "structure": {"cell": {"a": 7.956, "b": 6.219, "c": 8.331}, "sites": [["Cs", "4c", 0.1758, 0.25, 0.1083], ["C", "4c", 0.17, 0.25, 0.56], ["N", "4c", 0.2854, 0.25, 0.4695], ["S", "4c", 0.0149, 0.25, 0.6896]], "relaxed_in": "rev-vdW-DF2", "starting_structure": "a calculated one from the Materials Project", "before_relaxation": {"space_group": "Pnma", "cell": {"a": 8.129, "b": 6.44, "c": 8.51}, "sites": [["Cs", "4c", 0.1805, 0.25, 0.1048], ["C", "4c", 0.1735, 0.25, 0.5589], ["N", "4c", 0.285, 0.25, 0.4678], ["S", "4c", 0.0241, 0.25, 0.6874]]}}, "notes_on_the_results": {"notes": ["Relaxed CsSCN: space group Pnma, 16 atoms in the primitive cell, 25.76 Å³ per atom, 3.08 g/cm³", "Neighbours: Cs has 4 N (1 at 3.13, 1 at 3.17 and 2 at 3.33 Å), 3 C (2 at 3.37 and 1 at 3.76 Å) and 4 S (1 at 3.67, 1 at 3.72 and 2 at 3.85 Å) [2 more S at 4.02 Å]. C has 1 N at 1.19 Å, 1 S at 1.64 Å (N–C–S 178°) and 2 Cs at 3.37 Å. N has 1 C at 1.19 Å and 4 Cs (1 at 3.13, 1 at 3.17 and 2 at 3.33 Å). S has 1 C at 1.64 Å and 4 Cs (1 at 3.67, 1 at 3.72 and 2 at 3.85 Å).", "Formation energy: −0.517 eV per atom, from bcc Cs (space group Im-3m), graphite (space group P6_3/mmc), N₂ molecules and orthorhombic S₈ (space group Fddd).", "Magnetism: no moments survive from a start with parallel spins.", "Band gap (rev-vdW-DF2): 4.22 eV, direct, at a point near k = (0, 0.18, 0.5). The valence bands are as high at the zone-boundary point k = (0, 0, 0.5), to within 0.01 eV. Here k is in the reciprocal axes of the conventional cell."]}, "run_times": {"this_calculation": ["VASP, rev-vdW-DF2 single point, 2 runs (16 atoms): 49 s (3×3×3 k-mesh, spin-polarised, light settings) and 65 s (48 k-points) on 32 vCPUs (Intel Xeon).", "The learned potential PET-OMat, finite-difference Hessian to precondition DFT's relaxation (16 atoms): 10 s on 4 vCPUs (Intel Xeon).", "VASP, rev-vdW-DF2 relaxation (16 atoms, 3×3×3 k-mesh, 5 steps): 2.7 min on 32 vCPUs (Intel Xeon).", "VASP, rev-vdW-DF2 single point with band energies (16 atoms, 24 k-points, bands at 54 k-points): 2.0 min on 32 vCPUs (Intel Xeon).", "Together these used 3.5 vCPU-hours."]}}